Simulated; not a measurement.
{"formula": "YSc8", "space_group": "I4/mmm", "property": "orbital make-up of the electronic states", "method": {"name": "r²SCAN, with Löwdin's projections of the states", "program": "our DFT code", "known_error": "In our tests on 61 crystals, our DFT code and VASP agreed within 0.05 eV on a centre and 1 point on a share nine times in ten, but another choice of orbitals often changes a share by 10 to 60% of itself, and typically moves a centre by 0.1 eV, or by 0.3 for an early metal's d and 0.7 for a metal's p."}, "notes": ["Our DFT code projects the states on free atoms' orbitals, made orthogonal by Löwdin's method, and our own script averages over energy, so counts and shares are approximate.", "A shell's centre is the mean energy of the middle 80% of its filled states, over all its element's atoms, and its marks are the means around their 10% and 90% points. Its count includes its share of the bonds, so a formally empty shell has one too.", "Energies are from the Fermi level, and states are counted down to −17 eV. A shell may have gaps between its marks, so its centre is a mean and needn't be a level. Weight in a distant band can pull a mark far out, and the centre too.", "Densities of states are of both spins, and are converged to about 5%, except beside narrow peaks and in dips. Those at the Fermi level are averaged over about 0.1 eV, so beside a steep edge they take in its tail.", "The rest of the states lies in shells that aren't named, such as most elements' outer s, or in no orbital, as between the atoms. Most metals' empty p shells aren't projected on, so their neighbours' counts and shares take in part of that weight.", "The d shells of Y and Sc are wide enough to take in part of the neighbours' states, so their weight in the filled states and at the Fermi level can be too high.", "The remaining notes are on the crystal's structure and ground state.", "r²SCAN can give a metal moments that are too large, or that the real one lacks, and can choose the wrong order."], "structure": {"cell": {"a": 10.039, "c": 4.726}, "sites": [["Y", "2a", 0, 0, 0], ["Sc", "8h", 0.3283, 0.3283, 0], ["Sc", "8i", 0.3367, 0, 0]], "relaxed_in": "r²SCAN", "starting_structure": "a calculated one from the Alexandria database"}, "values": {"filled_shells": {"Y 4d": {"electrons_per_atom": 2.3, "centre_eV": -1.07, "lower_mark_eV": -2.3, "upper_mark_eV": -0.3}, "Sc 3d": {"electrons_per_atom": 1.8, "centre_eV": -0.92, "lower_mark_eV": -2.0, "upper_mark_eV": -0.2}}, "states_at_the_fermi_level_per_eV_per_atom": 0.96, "mean_states_per_eV_per_atom_in_ranges_from_the_fermi_level": {"−1.5 to 0 eV": 1.2, "−0.3 to 0 eV": 0.86, "0 to 0.3 eV": 1.34, "0 to 1.5 eV": 1.66}, "shares_at_the_fermi_level_percent": {"Sc 3d": 76, "Y 4d": 11, "the rest": 13}, "states_at_the_fermi_level_per_eV_per_atom_of_its_element": {"Y 4d": 0.97, "Sc 3d": 0.82}}, "ground_state": {"method": "r²SCAN", "program": "our DFT code", "energy_above_hull_meV_per_atom": 85, "magnetic_order": "ferromagnetic"}, "notes_on_the_results": {"notes": ["Within 1.5 eV of the Fermi level the density of states, per eV and atom and averaged over about 0.1 eV, is highest (2.32) at +1.40 eV. Within 1.5 eV of the Fermi level it is lowest (0.80) at −0.25 eV."]}, "run_times": {"this_property": ["Our DFT code, r²SCAN single point with density of states (9 atoms, 8×8×8 k-mesh, 15×15×15 k-mesh for the density of states, spin-polarised): 4.0 min on 16 vCPUs (AMD EPYC)."]}}